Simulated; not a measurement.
{"formula": "Ba3AgNb2O9", "space_group": "C2/m", "property": "refractive index and optical absorption", "method": {"name": "r²SCAN by independent particles, moved to HSE06's gap, without excitons, local fields, phonons or spin–orbit coupling", "program": "dft", "known_error": "We have no test on magnets, and in our tests on 54 other crystals with direct gaps over 1.2 eV, it missed the refractive index measured below the gap by 3% on average."}, "notes": ["The onsets share the error of HSE06's gap. We have no test on such magnets, and in our tests on 44 magnetic insulators of 3d metals HSE06 missed the measured gap by 0.7 eV on average.", "The remaining notes are on the crystal's structure and ground state.", "r²SCAN can choose the wrong magnetic order, or give one to a crystal that really has none."], "caution": "Some of these results are doubtful; see the notes after them.", "values": {"refractive_index_at_long_wavelengths": 2.25, "electronic_permittivity": 5.06, "refractive_index_at_589_nm": 2.59, "refractive_index_at_589_nm_by_polarisation": {"at 34° from a": 2.17, "at 48° from c": 2.54, "at 32° from b": 3.0}, "birefringence_at_long_wavelengths": 0.266, "birefringence_at_589_nm": 0.832, "abbe_number": null, "onset_of_direct_absorption_at_1_per_μm_eV": 2.26, "onset_above_band_gap_eV": 0.19, "onset_of_direct_absorption_at_10_per_μm_eV": 2.28, "direct_absorption_at_589_nm_per_μm": 0, "efficiency_of_an_ideal_solar_cell_0.5_μm_thick_by_direct_absorption_percent": 15.4}, "structure": {"cell": {"a": 10.348, "b": 5.785, "c": 7.293, "beta": 93.5}, "sites": [["Ag", "2a", 0, 0, 0], ["Ba", "2c", 0, 0, 0.5], ["Ba", "4i", 0.3318, 0, 0.1657], ["Nb", "4i", 0.3383, 0, 0.6694], ["O", "2d", 0, 0.5, 0.5], ["O", "4f", 0.25, 0.25, 0.5], ["O", "4i", 0.1952, 0, 0.8164], ["O", "8j", 0.0743, 0.2591, 0.1888]], "relaxed_in": "r²SCAN", "starting_structure": "a calculated one from the Alexandria database"}, "ground_state": {"method": "r²SCAN", "program": "dft", "energy_above_hull_meV_per_atom": 24, "magnetic_order": "antiferromagnetic"}, "notes_on_the_results": {"notes": ["Every transition is moved up by 1.34 eV, which makes the least direct gap 2.26 eV, as in HSE06. The band gap in HSE06 is 2.07 eV, and without phonons nothing is absorbed between the two.", "The transition across r²SCAN's least direct gap is weak: its Kane energy 2|p|²/m is 0.04 eV, as a mean over polarisations. The first transition at that point whose mean Kane energy is 1 eV or more lies 2.12 eV higher. But absorption is strong just above that gap, so the transition across the least direct gap doesn't describe the edge.", "The polarisations' onsets lie close together: their spread, from where one reaches 1 per μm to where all do, is 0.05 eV.", "Up to 9 eV, the mean ε₂, smoothed by 0.1 eV, has peaks of 3.7 at 2.3 eV, 1.5 at 3.7 eV, 2.1 at 4.6 eV and 6.1 at 6.3 eV.", "The mean index doesn't rise from 656 nm to 486, where it is 2.44 and 2.05, so it has no Abbe number.", "Sunlight (AM1.5G) offers 13.1 mA/cm² above the band gap of 2.07 eV, of which a film 500 nm thick on a mirror, with no reflection at its front, absorbs 9.5 by direct transitions. With only the radiative loss of a perfect absorber with that gap, a film's efficiency would be 15.4%. That is as uncertain as the absorption near the edge.", "The shift exceeds the gap that it corrects, so the strength of the absorption near the edge is uncertain. Where that absorption is strong, the index is uncertain too, even at long wavelengths. In a magnet one shift for all transitions is crude, and those within an ion's own shell, which colour many such crystals, are missing.", "The remaining notes are on the crystal's structure and ground state.", "The crystal's relaxation began in space group P-3m1 with 15 atoms in the primitive cell, and didn't keep that symmetry.", "Without a U, the gap in r²SCAN of a compound with moments on an open d shell can be several times too narrow."]}, "run_times": {"this_property": ["HSE06 single point with band energies (30 atoms, 18 k-points, bands at 14 k-points, spin-polarised): 98 s on 16 vCPUs (AMD EPYC).", "r²SCAN single point with independent-particle optics (30 atoms, 96 k-points, 271 bands, k·p interpolation between the k-points, spin-polarised): 3.3 min on 16 vCPUs (AMD EPYC).", "r²SCAN single point with independent-particle optics (30 atoms, 96 k-points, 1 k-point for the optics, 89 empty bands, spin-polarised): 2.1 min on 16 vCPUs (AMD EPYC).", "Together these used 1.9 vCPU-hours."]}}